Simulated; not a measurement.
{"series": "Guests in place of Cu at the coincidence interface of Al-terminated θ-CuAl2(001) with hcp Co(0001)", "what_changes": "the guest", "about": "These values are gathered from the members' own records, and the series may have further members that aren't given here. A pair of members is compared in the methods that have both. The methods disagree on it if two put it in opposite orders, each by more than any stated margin, and it's otherwise too close to tell if one is within that margin. Signs are counted likewise. A percentage is null where the mean size is within the margin. Agreement between methods doesn't show that they're right.", "quantities": [{"quantity": "segregation energy, in eV: the guest's lowest form at the interface less its lowest in the bulk, so negative where it's bound", "methods_and_checks": ["A guest is kept to its named sort of site, in the bulk too, though it may prefer another. In our tests on 6 cases at interfaces, twice the area moved the lowest segregation energy by 0.04 eV on average (8% of the mean size, and at most 0.11 eV), and the change in the work of separation by 0.07 eV on average (8% of the mean size, and at most 0.18 eV). Harder searches on other potentials found a form over 0.05 eV lower, in the bulk or at the interface, in none of 20 random cases, and on the faces in 4 of 20. None of those tests had a compound wire or SiO2. Too few measurements could be compared to pass or fail our segregation energies at interfaces. Against the only one, a loosely measured enthalpy at Al's interface with Al₂O₃, r²SCAN bound the guest too weakly, by 57% of the measured size."], "members": [{"member": "Al in place of Cu"}, {"member": "Si in place of Cu"}, {"member": "P in place of Cu"}, {"member": "S in place of Cu"}, {"member": "Cl in place of Cu"}, {"member": "Mn in place of Cu"}]}, {"quantity": "change in the ideal work of separation, in eV for each guest, when the interface is parted into two free faces, with the guest on the face of the wire", "methods_and_checks": ["A guest is kept to its named sort of site, in the bulk too, though it may prefer another. In our tests on 6 cases at interfaces, twice the area moved the lowest segregation energy by 0.04 eV on average (8% of the mean size, and at most 0.11 eV), and the change in the work of separation by 0.07 eV on average (8% of the mean size, and at most 0.18 eV). Harder searches on other potentials found a form over 0.05 eV lower, in the bulk or at the interface, in none of 20 random cases, and on the faces in 4 of 20. None of those tests had a compound wire or SiO2. This sort missed its lab check, of the sign of a guest's effect on adhesion. With the guest in the lowest form that counted on either face, r²SCAN (in some cases r²SCAN+rVV10) had the right sign in 12 of 13 cases where it lowers a measured adhesion, and in 6 of 11 where it raises one (3 of 11 before we found values on oxides' faces unsound, and stopped counting them). With the guest kept on the wire's face those were 9 of 13 and 9 of 11. Most of the measurements are loose, and a bare face can be far more reactive than a real one."], "members": [{"member": "Al in place of Cu"}, {"member": "Si in place of Cu"}, {"member": "P in place of Cu"}, {"member": "S in place of Cu"}, {"member": "Cl in place of Cu"}]}, {"quantity": "change in the ideal work of separation, in eV for each guest, when the interface is parted into two free faces, with the guest on the face of the other material", "methods_and_checks": ["A guest is kept to its named sort of site, in the bulk too, though it may prefer another. In our tests on 6 cases at interfaces, twice the area moved the lowest segregation energy by 0.04 eV on average (8% of the mean size, and at most 0.11 eV), and the change in the work of separation by 0.07 eV on average (8% of the mean size, and at most 0.18 eV). Harder searches on other potentials found a form over 0.05 eV lower, in the bulk or at the interface, in none of 20 random cases, and on the faces in 4 of 20. None of those tests had a compound wire or SiO2. This sort missed its lab check, of the sign of a guest's effect on adhesion. With the guest in the lowest form that counted on either face, r²SCAN (in some cases r²SCAN+rVV10) had the right sign in 12 of 13 cases where it lowers a measured adhesion, and in 6 of 11 where it raises one (3 of 11 before we found values on oxides' faces unsound, and stopped counting them). With the guest kept on the wire's face those were 9 of 13 and 9 of 11. Most of the measurements are loose, and a bare face can be far more reactive than a real one."], "members": [{"member": "Al in place of Cu"}, {"member": "Si in place of Cu"}, {"member": "P in place of Cu"}, {"member": "S in place of Cu"}, {"member": "Cl in place of Cu"}]}]}